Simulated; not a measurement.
{"formula": "Co2CrGa", "space_group": "Fm-3m", "property": "shifts of the vibrations at Γ with pressure", "method": {"name": "harmonic modes at Γ, from force constants by displacements in r²SCAN, in cells with 2% less and more volume, with the shape and atoms relaxed, in the same magnetic order", "program": "The DFT code, with our own scripts for the modes and their slopes", "known_error": "In our only test on a metal, Sb, the slope was nearly twice the measured one, while in 14 insulators without moments, half of 62 measured slopes, all under 10 cm⁻¹ per GPa, were met within 0.4."}, "notes": ["A Grüneisen parameter is −d ln ν/d ln V, and a slope is that times the frequency over the bulk modulus, both at zero pressure and 0 K.", "In our tests on 20 non-magnetic metals in r²SCAN, 1.5 times the k-points along each axis changed the highest line's Grüneisen parameter by 3% or less in 18, and by 10 and 14% in the other two.", "In our tests, two codes' Grüneisen parameters differed by up to 0.15 for lines above 170 cm⁻¹, and mostly by up to 0.4 for those from 90 to 150, and none under 90 was compared.", "The k-points can move a metal's low modes far: in our tests a denser mesh raised one by half in one metal, and made a large imaginary one real in another.", "The remaining notes are on the crystal's structure and ground state.", "r²SCAN puts the magnetic metals Cr, Fe and Co too low in energy beside many of their compounds, so one that has been made can seem unstable, most of all where that element is among its competing phases.", "r²SCAN can give a metal moments that are too large, or that the real one lacks, and can choose the wrong order."], "caution": "Some of these results are doubtful; see the notes after them.", "values": {"highest_mode_slope_cm-1_per_GPa": 2.2, "highest_mode_gruneisen_parameter": 1.77, "least_gruneisen_parameter_of_modes_from_50_cm-1": 1.77, "modes": [{"frequency_cm-1": 238, "symmetry": "T1u", "allowed_in": "infrared", "gruneisen_parameter": 1.86, "slope_cm-1_per_GPa": 2.0, "kinetic_energy_and_motion": "Ga 57%, Cr 41%"}, {"frequency_cm-1": 241, "symmetry": "T2g", "allowed_in": "Raman", "gruneisen_parameter": 2.13, "slope_cm-1_per_GPa": 2.4, "kinetic_energy_and_motion": "Co 100%"}, {"frequency_cm-1": 266, "symmetry": "T1u", "allowed_in": "infrared", "gruneisen_parameter": 1.77, "slope_cm-1_per_GPa": 2.2, "kinetic_energy_and_motion": "Co 48%, Cr 37%"}], "bulk_modulus_GPa": 215}, "structure": {"cell": {"a": 5.674}, "sites": [["Co", "8c", 0.25, 0.25, 0.25], ["Cr", "4a", 0, 0, 0], ["Ga", "4b", 0.5, 0.5, 0.5]], "relaxed_in": "r²SCAN", "starting_structure": "a measured one from the Crystallography Open Database"}, "ground_state": {"method": "r²SCAN", "program": "dft", "energy_above_hull_meV_per_atom": 35, "magnetic_order": "ferromagnetic"}, "notes_on_the_results": {"notes": ["If it's really a metal, free electrons largely hide the infrared lines.", "A separate calculation of its harmonic spectrum, by frozen waves, found no imaginary mode at its own wavevectors.", "The remaining notes are on the crystal's structure and ground state.", "Its volume ends 7% smaller than in the measured structure from which it began, which is beyond the usual error."]}, "run_times": {"this_property": ["r²SCAN relaxation in a fixed cell, 3 runs (4 atoms, 17×17×17 k-mesh, spin-polarised, 1 step): 8 to 9 s each on 16 vCPUs, summing to 25 s.", "r²SCAN finite-difference Γ-point phonons with their ground state, 3 runs (4 atoms, 16×16×16 k-mesh, spin-polarised): 57 to 94 s each on 16 vCPUs (AMD EPYC), summing to 3.9 min.", "Together these used 69 vCPU-minutes."]}}